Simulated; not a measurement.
{"formula": "KOH·H2O", "space_group": "P2_1/c", "property": "elastic stiffness", "method": {"name": "r²SCAN, from the stresses under strains of about 1% with the atoms relaxed, at 0 K", "program": "dft", "known_error": "In our tests of r²SCAN on semiconductors and insulators without moments, the bulk modulus was typically 6% from the measured one (167 crystals), and the shear modulus 4%, mostly too high (57)."}, "notes": ["The constants are the independent ones, in Voigt's notation, with x along a and y in the plane of a and b.", "The first three moduli are a polycrystal's, as Hill's means of Reuss's and Voigt's bounds, and they give the sound speeds and the Debye temperature. The hydrostatic bulk modulus is a single crystal's, in the limit of zero pressure. The minimum conductivity is Cahill's estimate of what vibrations alone would carry in the same solid fully disordered, at high temperature, and isn't the crystal's.", "An elastically stable crystal can still have unstable vibrations.", "The remaining notes are on the crystal's structure and ground state.", "The gap in r²SCAN is typically 20 to 30% too narrow, by our tests."], "values": {"bulk_modulus_GPa": 28.0, "shear_modulus_GPa": 12.2, "young_modulus_GPa": 32.1, "poisson_ratio": 0.31, "elastically_stable": true, "elastic_constants_GPa": {"C11": 49.8, "C12": 14.7, "C13": 22.2, "C22": 49.6, "C23": 13.5, "C33": 52.8, "C44": 7.9, "C55": 17.5, "C66": 9.2, "C15": -8.5, "C25": -0.4, "C35": 8.5, "C46": 0.1}, "density_g_per_cm3": 2.0, "hydrostatic_bulk_modulus_GPa": 28.0, "bulk_modulus_bounds_GPa": [28.0, 28.1], "shear_modulus_bounds_GPa": [10.8, 13.7], "universal_anisotropy_index": 1.4, "bulk_over_shear_modulus": 2.29, "young_moduli_along_x_y_z_GPa": [30.3, 44.1, 32.9], "linear_compressibilities_along_x_y_z_per_TPa": [11.5, 13.9, 10.4], "longitudinal_sound_speed_km_per_s": 4.71, "transverse_sound_speed_km_per_s": 2.47, "mean_sound_speed_km_per_s": 2.77, "debye_temperature_K": 379, "minimum_lattice_thermal_conductivity_W_per_m_K": 1.1}, "structure": {"cell": {"a": 5.817, "b": 5.734, "c": 7.827, "beta": 109.53}, "sites": [["K", "4e", 0.2031, 0.2448, 0.4248], ["O", "4e", 0.1552, 0.7438, 0.4142], ["O", "4e", 0.4448, 0.6368, 0.7372], ["H", "4e", 0.269, 0.701, 0.5399], ["H", "4e", 0.2685, 0.7089, 0.8462], ["H", "4e", 0.488, 0.0271, 0.2469]], "relaxed_in": "r²SCAN", "starting_structure": "a calculated one from the Materials Project"}, "ground_state": {"method": "r²SCAN", "program": "dft", "energy_above_hull_meV_per_atom": 0, "magnetic_order": "none"}, "run_times": {"this_property": ["r²SCAN relaxation in a fixed cell for the elastic constants, 9 runs (24 atoms, 72 k-points): from 8 s (2 steps) to 20 s (6 steps) on 16 vCPUs (AMD EPYC), summing to 2.1 min."]}}